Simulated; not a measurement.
{"formula": "Sr2CaI6", "space_group": "C2/m", "property": "spin–orbit splittings at the band edges", "method": {"name": "r²SCAN with spin–orbit coupling", "program": "dft", "known_error": "In our tests on 11 semiconductors with no atom heavier than tellurium, r²SCAN's split-off energies were typically 5% under the measured ones (in Carrier and Wei, arXiv:cond-mat/0403409), while its gaps are usually too narrow, and its spin splittings have had only one test against measurement (Sakano et al., arXiv:1205.3005)."}, "notes": ["The bands, and so the gap, were made self-consistent with spin–orbit coupling, with no atom moved.", "The crystal has an inversion, which with time reversal keeps every level twofold, so no band's spins are split.", "Coordinates of k are in the reciprocal axes of the conventional cell.", "The remaining notes are on the crystal's structure and ground state.", "The gap of a halide in r²SCAN+rVV10 is typically 25 to 35% too narrow, by our tests.", "With spin–orbit coupling a gap in r²SCAN+rVV10 is usually too narrow, so it needn't be nearer the real one than the gap without."], "caution": "Some of these results are doubtful; see the notes after them.", "values": {"r²SCAN_gap_without_the_coupling_eV": 4.0, "r²SCAN_gap_with_the_coupling_eV": 3.74, "valence_top_at": "Γ", "conduction_bottom_at": "zone-boundary point k = (1, 0, 0)", "valence_spin_splitting_meV": 0, "valence_spin_splitting_coefficient_α_eV_Å": 0, "conduction_spin_splitting_meV": 0, "conduction_spin_splitting_coefficient_α_eV_Å": 0}, "structure": {"cell": {"a": 19.337, "b": 4.654, "c": 8.851, "beta": 98.27}, "sites": [["Sr", "4i", 0.3341, 0, 0.6728], ["Ca", "2a", 0, 0, 0], ["I", "4i", 0.1638, 0, 0.0672], ["I", "4i", 0.1633, 0, 0.5855], ["I", "4i", 0.4955, 0, 0.2405]], "relaxed_in": "r²SCAN+rVV10", "starting_structure": "a calculated one from the Alexandria database"}, "ground_state": {"method": "r²SCAN+rVV10", "program": "dft", "energy_above_hull_meV_per_atom": 14, "magnetic_order": "none"}, "notes_on_the_results": {"notes": ["Without the coupling, the valence edge at Γ has three levels within 316 meV. With it, the second pair of levels there lies 233 meV lower than the first, and the third 622 meV lower. The closest fit to one threefold level has a split-off energy of 451 meV. That doesn't count as a value, since levels so far apart may be unrelated, and fit by chance.", "Without the coupling, the conduction edge isn't a threefold level that lies clear of the other bands, so it gets no split-off energy."]}, "run_times": {"this_property": ["r²SCAN single point, 2 runs (9 atoms): 13 s (25 k-points) and 35 s (120 k-points) on 4 vCPUs (Intel Xeon).", "r²SCAN single point with band energies (9 atoms, 25 k-points, bands at 78 k-points): 17 s on 16 vCPUs (Intel Xeon).", "r²SCAN single point with band energies, 2 runs (9 atoms, 25 k-points): 27 s (bands at 27 k-points) and 41 s (bands at 56 k-points) on 4 vCPUs (Intel Xeon).", "r²SCAN+SOC single point with band energies (9 atoms, 25 k-points, with a search for the band edges over many further k-points): 27 s on 16 vCPUs (Intel Xeon).", "Together these used 19 vCPU-minutes."]}}